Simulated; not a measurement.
{"formula": "AgPF6", "space_group": "Fm-3m", "property": "infrared spectrum", "method": {"name": "r²SCAN, from the harmonic vibrations at Γ and the Born charges", "program": "dft", "known_error": "In our tests of r²SCAN on 200 measured infrared and Raman lines of 41 crystals, half of the frequencies were within 1.6% and nine in ten within 7%, soft ones worst, but no intensity was compared with a measurement."}, "notes": ["By symmetry, the optical modes are A1g + Eg + T2g, seen in Raman spectra alone; 3T1u, seen in infrared spectra alone; and T1g + T2u, seen in neither.", "Only a few kinds of bond are examined in naming a mode's motion, so it may also stretch others.", "The lines are at their harmonic, transverse frequencies, and a negative one is imaginary. Stability away from Γ wasn't calculated. Intensities are areas, averaged over directions and for a mole of the formula as it's written. A relative one has the largest as 100, and is null where symmetry forbids the line. Only the main shares of the kinetic energy are given.", "The remaining notes are on the crystal's structure and ground state.", "r²SCAN puts Cu's and Ag's filled d levels too high, so such a compound's gap is typically 1 to 2 eV too narrow, and can close."], "caution": "Some of these results are doubtful; see the notes after them.", "structure": {"cell": {"a": 8.142}, "sites": [["Ag", "4a", 0, 0, 0], ["P", "4b", 0.5, 0.5, 0.5], ["F", "24e", 0.3014, 0, 0]], "relaxed_in": "r²SCAN", "starting_structure": "a calculated one from the Materials Project"}, "values": {"infrared_active_lines": 3, "strongest_line_cm-1": null, "as_calculated_for_the_unstable_structure": {"strongest_line_cm-1": 795, "its_intensity_km_per_mol": 2391, "total_intensity_km_per_mol": 2656, "highest_polar_longitudinal_frequency_cm-1": 894, "lines": [{"frequency_cm-1": -51, "symmetry": "T1g", "relative_intensity": null, "raman_active": false, "kinetic_energy": "F 100%", "motion": "turns PF₆ groups"}, {"frequency_cm-1": 103, "symmetry": "T1u", "relative_intensity": 5, "raman_active": false, "kinetic_energy": "Ag 57%, F 37%"}, {"frequency_cm-1": 291, "symmetry": "T2u", "relative_intensity": null, "raman_active": false, "kinetic_energy": "F 100%", "motion": "bends PF₆ groups"}, {"frequency_cm-1": 449, "symmetry": "T2g", "relative_intensity": null, "raman_active": true, "kinetic_energy": "F 100%", "motion": "bends PF₆ groups"}, {"frequency_cm-1": 533, "symmetry": "Eg", "relative_intensity": null, "raman_active": true, "kinetic_energy": "F 100%", "motion": "stretches P–F antisymmetrically"}, {"frequency_cm-1": 543, "symmetry": "T1u", "relative_intensity": 6, "raman_active": false, "kinetic_energy": "F 78%, P 22%", "motion": "bends PF₆ groups"}, {"frequency_cm-1": 736, "symmetry": "A1g", "relative_intensity": null, "raman_active": true, "kinetic_energy": "F 100%", "motion": "stretches P–F symmetrically"}, {"frequency_cm-1": 795, "symmetry": "T1u", "relative_intensity": 100, "raman_active": false, "kinetic_energy": "P 59%, F 41%", "motion": "stretches P–F antisymmetrically"}]}}, "ground_state": {"method": "r²SCAN", "program": "dft", "energy_above_hull_meV_per_atom": 34, "magnetic_order": "none"}, "notes_on_the_results": {"notes": ["No line or strength counts as a value, since the structure is unstable.", "The Born charges, as means over directions and each element's atoms, are 1.36 for Ag, 4.15 for P and −0.92 for F. A line's dipole needn't follow from the mean Born charges, since their principal values run from −1.58 to −0.59 for F. A flat surface's strongest phonon polariton, at which the permittivity is −1, lies at 860 cm⁻¹.", "An imaginary frequency means that in r²SCAN the crystal would distort along that vibration. Moving the atoms along the vibration at 51i cm⁻¹ would lower the space group to I4/m, R-3 or C2/m, or further, depending on how its components are combined.", "The remaining notes are on the crystal's structure and ground state.", "The crystal lies 34 meV per atom above another structure of this formula, one from Alexandria in space group R-3."]}, "run_times": {"this_property": ["r²SCAN DFPT Γ-point phonons, permittivity and Born charges with their ground state (8 atoms, 4×4×4 k-mesh, further k-points of its own for the field's response): 26 s on 4 vCPUs (AMD EPYC)."]}}